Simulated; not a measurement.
{"formula": "Y2MnF8", "space_group": "C2/m", "property": "infrared spectrum", "method": {"name": "r²SCAN+U (U = 1.7 eV on Mn), from the harmonic vibrations at Γ and the Born charges, with those charges from Berry phases, and with the electronic permittivity in HSE06", "program": "dft", "known_error": "In our tests of r²SCAN on 200 measured infrared and Raman lines of 41 crystals, half of the frequencies were within 1.6% and nine in ten within 7%, soft ones worst, but no intensity was compared with a measurement; none of those tests was on a magnet."}, "notes": ["In our tests HSE06's electronic permittivity was 5% below the measured one in MnO, and 7 to 25% below PBEsol+U's in four oxides.", "By symmetry, the optical modes are 10Ag + 5Bg, seen in Raman spectra alone; and 5Au + 10Bu, seen in infrared spectra alone.", "Only a few kinds of bond are examined in naming a mode's motion, so it may also stretch others.", "The magnetic order has less symmetry than the atoms, and the modes are averaged over its domains, so any splitting that it causes is left out.", "The lines are at their harmonic, transverse frequencies. Stability away from Γ wasn't calculated. Intensities are areas, averaged over directions and for a mole of the formula as it's written. A relative one has the largest as 100, and is null where symmetry forbids the line. Brackets give the direction of the field that is absorbed. Only the main shares of the kinetic energy are given.", "The remaining notes are on the crystal's structure and ground state.", "In our tests on five chlorides and bromides, the gap in r²SCAN with a U was up to 1.5 eV too narrow. We have tested no fluoride, whose gap may be several eV too narrow.", "r²SCAN+U can choose the wrong magnetic order, or give one to a crystal that really has none."], "values": {"infrared_active_lines": 15, "strongest_line_cm-1": 231, "its_intensity_km_per_mol": 951, "total_intensity_km_per_mol": 3259, "highest_polar_longitudinal_frequency_cm-1": 530, "lines": [{"frequency_cm-1": 93, "symmetry": "Bu (⊥ b)", "relative_intensity": 25, "raman_active": false, "kinetic_energy": "Mn 62%, F 37%", "motion": "stretches Mn–F"}, {"frequency_cm-1": 130, "symmetry": "Au (∥ b)", "relative_intensity": 0, "raman_active": false, "kinetic_energy": "Mn 72%, Y 18%"}, {"frequency_cm-1": 139, "symmetry": "Bg", "relative_intensity": null, "raman_active": true, "kinetic_energy": "Y 91%"}, {"frequency_cm-1": 146, "symmetry": "Bu (⊥ b)", "relative_intensity": 3, "raman_active": false, "kinetic_energy": "F 54%, Mn 32%"}, {"frequency_cm-1": 169, "symmetry": "Ag", "relative_intensity": null, "raman_active": true, "kinetic_energy": "F 70%, Y 30%"}, {"frequency_cm-1": 173, "symmetry": "Ag", "relative_intensity": null, "raman_active": true, "kinetic_energy": "F 51%, Y 49%"}, {"frequency_cm-1": 173, "symmetry": "Bu (⊥ b)", "relative_intensity": 0, "raman_active": false, "kinetic_energy": "F 88%"}, {"frequency_cm-1": 207, "symmetry": "Bu (⊥ b)", "relative_intensity": 53, "raman_active": false, "kinetic_energy": "Mn 56%, F 43%", "motion": "stretches Mn–F"}, {"frequency_cm-1": 210, "symmetry": "Ag", "relative_intensity": null, "raman_active": true, "kinetic_energy": "F 78%, Y 22%"}, {"frequency_cm-1": 226, "symmetry": "Bg", "relative_intensity": null, "raman_active": true, "kinetic_energy": "F 100%", "motion": "stretches Mn–F"}, {"frequency_cm-1": 231, "symmetry": "Au (∥ b)", "relative_intensity": 100, "raman_active": false, "kinetic_energy": "F 65%, Y 32%", "motion": "stretches Y–F"}, {"frequency_cm-1": 237, "symmetry": "Ag", "relative_intensity": null, "raman_active": true, "kinetic_energy": "F 81%, Y 19%"}, {"frequency_cm-1": 260, "symmetry": "Au (∥ b)", "relative_intensity": 19, "raman_active": false, "kinetic_energy": "F 89%", "motion": "stretches Mn–F and Y–F"}, {"frequency_cm-1": 262, "symmetry": "Bu (⊥ b)", "relative_intensity": 66, "raman_active": false, "kinetic_energy": "F 65%, Y 34%", "motion": "stretches Y–F"}, {"frequency_cm-1": 270, "symmetry": "Ag", "relative_intensity": null, "raman_active": true, "kinetic_energy": "Y 60%, F 40%"}, {"frequency_cm-1": 278, "symmetry": "Bu (⊥ b)", "relative_intensity": 29, "raman_active": false, "kinetic_energy": "F 54%, Y 35%"}, {"frequency_cm-1": 282, "symmetry": "Bg", "relative_intensity": null, "raman_active": true, "kinetic_energy": "F 92%", "motion": "stretches Y–F"}, {"frequency_cm-1": 300, "symmetry": "Au (∥ b)", "relative_intensity": 0, "raman_active": false, "kinetic_energy": "F 99%", "motion": "stretches Y–F"}, {"frequency_cm-1": 328, "symmetry": "Ag", "relative_intensity": null, "raman_active": true, "kinetic_energy": "F 95%"}, {"frequency_cm-1": 330, "symmetry": "Bu (⊥ b)", "relative_intensity": 20, "raman_active": false, "kinetic_energy": "F 94%", "motion": "stretches Y–F"}, {"frequency_cm-1": 341, "symmetry": "Ag", "relative_intensity": null, "raman_active": true, "kinetic_energy": "F 95%"}, {"frequency_cm-1": 341, "symmetry": "Bg", "relative_intensity": null, "raman_active": true, "kinetic_energy": "F 100%", "motion": "stretches Y–F"}, {"frequency_cm-1": 356, "symmetry": "Au (∥ b)", "relative_intensity": 3, "raman_active": false, "kinetic_energy": "F 97%", "motion": "stretches Y–F"}, {"frequency_cm-1": 360, "symmetry": "Bu (⊥ b)", "relative_intensity": 11, "raman_active": false, "kinetic_energy": "F 98%"}, {"frequency_cm-1": 370, "symmetry": "Bu (⊥ b)", "relative_intensity": 8, "raman_active": false, "kinetic_energy": "F 89%"}, {"frequency_cm-1": 370, "symmetry": "Ag", "relative_intensity": null, "raman_active": true, "kinetic_energy": "F 98%", "motion": "stretches Y–F"}, {"frequency_cm-1": 393, "symmetry": "Bg", "relative_intensity": null, "raman_active": true, "kinetic_energy": "F 99%", "motion": "stretches Y–F"}, {"frequency_cm-1": 434, "symmetry": "Ag", "relative_intensity": null, "raman_active": true, "kinetic_energy": "F 99%", "motion": "stretches Y–F"}, {"frequency_cm-1": 453, "symmetry": "Ag", "relative_intensity": null, "raman_active": true, "kinetic_energy": "F 93%", "motion": "stretches Y–F"}, {"frequency_cm-1": 483, "symmetry": "Bu (⊥ b)", "relative_intensity": 5, "raman_active": false, "kinetic_energy": "F 98%", "motion": "stretches Y–F"}]}, "structure": {"cell": {"a": 14.352, "b": 3.612, "c": 5.321, "beta": 109.79}, "sites": [["Y", "4i", 0.3262, 0, 0.317], ["Mn", "2a", 0, 0, 0], ["F", "4i", 0.0936, 0, 0.4305], ["F", "4i", 0.1773, 0, 0.9619], ["F", "4i", 0.2813, 0, 0.676], ["F", "4i", 0.4596, 0, 0.1814]], "relaxed_in": "r²SCAN+U (U = 1.7 eV on Mn)", "starting_structure": "a calculated one from the Alexandria database"}, "ground_state": {"method": "r²SCAN+U", "program": "dft", "energy_above_hull_meV_per_atom": 47, "magnetic_order": "antiferromagnetic"}, "notes_on_the_results": {"notes": ["The Born charges, as means over directions and each element's atoms, are 3.71 for Y, 2.53 for Mn and −1.24 for F. A line's dipole needn't follow from the mean Born charges, since their principal values run from −1.64 to −0.77 for F."]}, "run_times": {"this_property": ["r²SCAN+U finite-difference Γ-point phonons with their ground state (22 atoms, 48 k-points, spin-polarised): 12 min on 16 vCPUs (Intel Xeon).", "r²SCAN+U single point with Berry-phase polarisation, 34 runs (22 atoms, 48 k-points, spin-polarised): 12 to 55 s each on 16 vCPUs, summing to 13 min.", "HSE06 single point (22 atoms, 12 k-points, spin-polarised): 36 s on 16 vCPUs (Intel Xeon).", "HSE06 DFPT permittivity and Born charges with their ground state (22 atoms, 12 k-points, further k-points of its own for the field's response, spin-polarised): 12 min on 16 vCPUs (Intel Xeon).", "Together these used 10 vCPU-hours."]}}